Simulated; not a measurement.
{"formula": "La2Co", "space_group": "C2/m", "property": "plasma frequency and Fermi velocity", "method": {"name": "r²SCAN+rVV10", "program": "The DFT code and BoltzTraP2 26.3.1", "known_error": "In our tests on 28 metals, its plasma frequencies missed the measured ones by 13% in the median and were mostly too high, most of all in the magnets Fe and FeSn, at 1.7 and 2.6 times the measured."}, "notes": ["BoltzTraP2 interpolated the bands from 913 irreducible k-points. The sums over the Fermi surface are at 300 K, without spin–orbit coupling. The plasma frequency is Drude's, unscreened. All electrons are taken to have one mean free path λ, which isn't calculated. Correlations that make electrons heavier are left out.", "The remaining notes are on the crystal's structure and ground state.", "r²SCAN puts the magnetic metals Cr, Fe and Co too low in energy beside many of their compounds, so one that has been made can seem unstable, most of all where that element is among its competing phases."], "values": {"plasma_frequency_eV": 2.84, "rms_fermi_velocity_1e5_m_per_s": 3.8, "resistivity_times_mean_free_path_1e-16_ohm_m2": 24.8, "lowest_plasma_frequency_eV": 1.79, "highest_plasma_frequency_eV": 3.59, "resistivity_times_mean_free_path_along_best_axis_1e-16_ohm_m2": 17.0, "resistivity_times_mean_free_path_along_worst_axis_1e-16_ohm_m2": 52.8}, "structure": {"cell": {"a": 13.098, "b": 3.829, "c": 8.707, "beta": 130.36}, "sites": [["La", "4i", 0.0609, 0, 0.3553], ["La", "4i", 0.2858, 0, 0.8567], ["Co", "4i", 0.4098, 0, 0.3093]], "relaxed_in": "r²SCAN+rVV10", "starting_structure": "a calculated one from the Open Quantum Materials Database"}, "ground_state": {"method": "r²SCAN+rVV10", "program": "dft", "energy_above_hull_meV_per_atom": 60, "magnetic_order": "none"}, "notes_on_the_results": {"notes": ["The plasma frequency is 3.59 eV along b, 2.84 at 8° from a and 1.79 at 8° from the normal to the ab plane, with a root mean square of 2.84. On their own k-mesh, these sums have 0.59 states per eV and atom at the Fermi level.", "The resistivity times λ is 17.0 × 10⁻¹⁶ Ω m² along b, 23.1 at 6° from a and 52.8 at 6° from the normal to the ab plane, with a harmonic mean of 24.8.", "The remaining notes are on the crystal's structure and ground state.", "Another structure of this formula, one from Alexandria in space group Pnma, lies 39 meV per atom below the crystal."]}, "run_times": {"this_property": ["r²SCAN+rVV10 single point with band energies, 5 runs (6 atoms, 300 k-points): from 31 s (bands at 357 k-points) to 79 s (bands at 320 k-points) on 4 vCPUs, summing to 3.8 min.", "BoltzTraP2, band interpolation and Boltzmann transport, 3 runs (6 atoms): from 3 s (4 bands, 119 irreducible k-points) to 7 s (5 bands, 913 irreducible k-points) on 4 vCPUs (Intel Xeon), summing to 13 s.", "Together these used 16 vCPU-minutes."]}}